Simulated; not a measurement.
{"series": "Cu(cyclo[CCH2CH2CHCHCH2CH2CH])(hfac)* (hfac is hexafluoroacetylacetonate, C5HO2F6), on the clean faces of conductors", "what_changes": "the face", "about": "These values are gathered from the members' own records, and the series may have further members that aren't given here. A pair of members is compared in the methods that have both. The methods disagree on it if two put it in opposite orders, each by more than any stated margin, and it's otherwise too close to tell if one is within that margin. Signs are counted likewise. A percentage is null where the mean size is within the margin. Agreement between methods doesn't show that they're right.", "quantities": [{"quantity": "the energy of Cu(solid) + 13 CH4(g) + 2 H2O(g) + 6 HF(g) → Cu(cyclo[CCH2CH2CHCHCH2CH2CH])(hfac)* + 25 H2(g), in eV", "methods_and_checks": ["Plane-wave PAW DFT. rev-vdW-DF2 made the structures and vibrations, from starts that learned potentials proposed, and r²SCAN+rVV10, optB88-vdW and RPBE are single points on those structures. optB88-vdW is close kin to rev-vdW-DF2, so their agreement shows little, and RPBE has no dispersion, so it binds large fragments too weakly. A star marks what is adsorbed. Each fragment is alone in its cell on a clean face, where a film that grows is crowded and rough. Energies are electronic, with no zero-point energy unless they say so. Against 9 binding energies of H, O and small molecules on Ru, Rh and Ir, derived from measurements, the mean absolute error was 0.33 eV (29% of the mean size) in rev-vdW-DF2, 0.49 (43%) in r²SCAN+rVV10, 0.33 (29%) in optB88-vdW and 0.29 (25%) in RPBE. In rev-vdW-DF2, all of them were too strong. RPBE's error is mostly that of NH₃ and two alkanes, which it binds too weakly or not at all. In rev-vdW-DF2, 7 differences between them of over 0.2 eV (0.61 on average) were 25% off, and 100% had the right sign. So rev-vdW-DF2 missed our pass mark (0.2 eV and 25%, with differences under 50% off and 85% right in sign). Trends between faces are barely tested. No measured case had a halogen, a precursor or a large ligand, or was on Mo or a compound. In all 26 whole reactions that were checked against tabulated enthalpies (of metal halides, carbonyls and RuO₄), all four methods put the way from the gaseous precursor to the film too far uphill, by a mean 1.6 to 1.9 eV a molecule (47% to 57% of the mean size). Their spread doesn't show this error, and how it's shared among the steps is unknown."], "members": [{"member": "θ-CuAl₂(001)", "note": "It moves an atom of the slab by 0.78 Å, so it doesn't simply lie on the face as that was cut.", "rev-vdW-DF2": 14.61, "r²SCAN+rVV10": 16.12, "optB88-vdW": 13.88, "RPBE": 19.97}, {"member": "θ-CuAl₂(101)", "rev-vdW-DF2": 15.9, "r²SCAN+rVV10": 17.35, "optB88-vdW": 15.21, "RPBE": 21.38}], "agreement": {"margin": 0.05, "all methods but RPBE": {"on_each_member's_sign": {"agree": 2, "disagree": 0}, "on_each_pair's_order": {"agree": 1, "disagree": 0}}, "all methods": {"on_each_member's_sign": {"agree": 2, "disagree": 0}, "on_each_pair's_order": {"agree": 1, "disagree": 0}}, "r²SCAN+rVV10 against rev-vdW-DF2": {"on_each_member's_sign": {"agree": 2, "disagree": 0}, "on_each_pair's_order": {"agree": 1, "disagree": 0}, "mean_difference": 1.48, "mean_absolute_difference_as_percent_of_the_mean_size": 9.7, "mean_absolute_difference_in_changes_between_members_as_percent_of_their_mean_size": 4.7}, "optB88-vdW against rev-vdW-DF2": {"on_each_member's_sign": {"agree": 2, "disagree": 0}, "on_each_pair's_order": {"agree": 1, "disagree": 0}, "mean_difference": -0.71, "mean_absolute_difference_as_percent_of_the_mean_size": 4.7, "mean_absolute_difference_in_changes_between_members_as_percent_of_their_mean_size": 3.1}, "RPBE against rev-vdW-DF2": {"on_each_member's_sign": {"agree": 2, "disagree": 0}, "on_each_pair's_order": {"agree": 1, "disagree": 0}, "mean_difference": 5.42, "mean_absolute_difference_as_percent_of_the_mean_size": 35.5, "mean_absolute_difference_in_changes_between_members_as_percent_of_their_mean_size": 9.3}}}]}